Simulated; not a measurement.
{"formula": "Pt7InGe2Bi2", "space_group": "I4/mmm", "property": "electric field gradients and quadrupole couplings", "method": {"name": "r²SCAN", "program": "dft", "known_error": "These runs use's own PAW data, which differ from the ground state's."}, "notes": ["Spin–orbit coupling is left out, which can move the gradients at and beside Pt, In and Bi. In our tests it moved some heavy elements' by next to nothing, and Bi's in Bi₂Se₃ by over half."], "caution": "Some of these results are doubtful; see the notes after them.", "structure": {"cell": {"a": 3.952, "c": 30.692}, "sites": [["Pt", "2a", 0, 0, 0], ["Pt", "4e", 0, 0, 0.1968], ["Pt", "8g", 0, 0.5, 0.0687], ["In", "2b", 0, 0, 0.5], ["Ge", "4e", 0, 0, 0.1176], ["Bi", "4e", 0, 0, 0.2892]], "relaxed_in": "r²SCAN", "starting_structure": "a calculated one from the Alexandria database"}, "values": {"sites": {"Pt1": {"Vzz_1e21_V_per_m2": -13.2, "asymmetry": 0.0}, "Pt2": {"Vzz_1e21_V_per_m2": -27.2, "asymmetry": 0.0}, "Pt3": {"Vzz_1e21_V_per_m2": 8.2, "asymmetry": 0.29}, "In": {"Vzz_1e21_V_per_m2": 0.82, "asymmetry": 0.0, "isotope": "115In", "quadrupole_coupling_size_MHz": 15.3, "highest_NQR_line_MHz": 2.56}, "Ge": {"Vzz_1e21_V_per_m2": -9.28, "asymmetry": 0.0, "isotope": "73Ge", "quadrupole_coupling_size_MHz": 44.0, "highest_NQR_line_MHz": 7.33}, "Bi": {"Vzz_1e21_V_per_m2": -9.92, "asymmetry": 0.0, "Vzz_axis": "along c (towards a neighbouring Pt)", "isotope": "209Bi", "quadrupole_coupling_size_MHz": 101, "highest_NQR_line_MHz": 16.9}}}, "ground_state": {"method": "r²SCAN", "program": "dft", "energy_above_hull_meV_per_atom": 60, "magnetic_order": "none"}, "notes_on_the_results": {"notes": ["The gradients are for atoms at rest. Vzz is the tensor's principal value of largest size. A coupling is the size of eQVzz/h, for the isotope's tabulated quadrupole moment Q (Stone, IAEA, INDC(NDS)-0833, 2021, and for Bi arXiv:2503.19488). A site's number counts its element's sites in the structure's order.", "At Bi, a coarser mesh of k-points changes the gradient by 7%.", "By Löwdin's projections in the DFT code, Bi's p orbital along the axis of Vzz holds 1.03 electrons, and the two across it 0.99 each on average. These counts move charge from anions to cations, so they compare only between sites with like neighbours, and to about 0.03 electron. In our tests an imbalance of under 0.2 electron followed the gradient poorly.", "The gradient at Pt1, Pt2 and Pt3 is what is left of large parts that cancel.", "At Pt1, Pt2, Pt3, In and Ge, a coarser mesh of k-points may change the gradient by up to a quarter, or by 0.04 × 10²¹ V/m² where it is small.", "We haven't compared a gradient at Pt1, Pt2 and Pt3 with measurement, so the known error doesn't cover it."]}, "run_times": {"this_property": ["r²SCAN single point with electric field gradients (12 atoms, 1,024 k-points): 66 s on 4 vCPUs (Intel Xeon).", "r²SCAN single point with electric field gradients on a coarser k-mesh as a check (12 atoms, 400 k-points): 17 s on 4 vCPUs (Intel Xeon).", "r²SCAN single point (12 atoms, 400 k-points): 66 s on 4 vCPUs (Intel Xeon).", "Together these used 9.9 vCPU-minutes."]}}